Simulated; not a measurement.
{"formula": "ScZrTi2N4", "space_group": "P2/m", "property": "orbital make-up of the electronic states", "method": {"name": "r²SCAN, with Löwdin's projections of the states", "program": "our DFT code", "known_error": "In our tests on 61 crystals, our DFT code and VASP agreed within 0.05 eV on a centre and 1 point on a share nine times in ten, but another choice of orbitals often changes a share by 10 to 60% of itself, and typically moves a centre by 0.1 eV, or by 0.3 for an early metal's d and 0.7 for a metal's p."}, "notes": ["Our DFT code projects the states on free atoms' orbitals, made orthogonal by Löwdin's method, and our own script averages over energy, so counts and shares are approximate.", "A shell's centre is the mean energy of the middle 80% of its filled states, over all its element's atoms, and its marks are the means around their 10% and 90% points. Its count includes its share of the bonds, so a formally empty shell has one too.", "What a shell has below the lowest energy that is counted, as in the 2s bands of N, O and F, is left out, so its count can be short.", "Energies are from the Fermi level, and states are counted down to −12 eV. A shell may have gaps between its marks, so its centre is a mean and needn't be a level. Weight in a distant band can pull a mark far out, and the centre too.", "Densities of states are of both spins, and are converged to about 5%, except beside narrow peaks and in dips. Those at the Fermi level are averaged over about 0.1 eV, so beside a steep edge they take in its tail.", "The rest of the states lies in shells that aren't named, such as most elements' outer s, or in no orbital, as between the atoms. Most metals' empty p shells aren't projected on, so their neighbours' counts and shares take in part of that weight.", "The d shell of Sc is wide enough to take in part of the neighbours' states, so its weight in the filled states and at the Fermi level can be too high."], "values": {"filled_shells": {"Sc 3d": {"electrons_per_atom": 1.6, "centre_eV": -4.25, "lower_mark_eV": -6.5, "upper_mark_eV": -0.7}, "Zr 4d": {"electrons_per_atom": 2.4, "centre_eV": -4.59, "lower_mark_eV": -6.8, "upper_mark_eV": -0.7}, "Ti 3d": {"electrons_per_atom": 2.4, "centre_eV": -3.82, "lower_mark_eV": -6.3, "upper_mark_eV": -0.3}, "N 2p": {"electrons_per_atom": 4.2, "centre_eV": -5.07, "lower_mark_eV": -6.7, "upper_mark_eV": -3.5}}, "states_at_the_fermi_level_per_eV_per_atom": 0.37, "mean_states_per_eV_per_atom_in_ranges_from_the_fermi_level": {"−1.5 to 0 eV": 0.21, "−0.3 to 0 eV": 0.32, "0 to 0.3 eV": 0.39, "0 to 1.5 eV": 0.5}, "shares_at_the_fermi_level_percent": {"Ti 3d": 63, "Zr 4d": 13, "N 2p": 13, "Sc 3d": 9, "the rest": 2}, "states_at_the_fermi_level_per_eV_per_atom_of_its_element": {"Sc 3d": 0.26, "Zr 4d": 0.4, "Ti 3d": 0.94, "N 2p": 0.097}}, "structure": {"cell": {"a": 5.366, "b": 3.103, "c": 5.374, "beta": 109.4}, "sites": [["Sc", "1a", 0, 0, 0], ["Zr", "1f", 0, 0.5, 0.5], ["Ti", "1e", 0.5, 0.5, 0], ["Ti", "1g", 0.5, 0, 0.5], ["N", "2m", 0.2643, 0, 0.757], ["N", "2n", 0.2632, 0.5, 0.2528]], "relaxed_in": "r²SCAN", "starting_structure": "a calculated one from the Alexandria database"}, "ground_state": {"method": "r²SCAN", "program": "our DFT code", "energy_above_hull_meV_per_atom": 42, "magnetic_order": "none"}, "notes_on_the_results": {"notes": ["Within 1.5 eV of the Fermi level the density of states, per eV and atom and averaged over about 0.1 eV, is highest (0.81) at the upper end of that range. Within 1.5 eV of the Fermi level it is lowest (0.10) at the lower end of that range."]}, "run_times": {"this_property": ["Our DFT code, r²SCAN single point with density of states (8 atoms, 539 k-points, 3,549-point k-mesh for the density of states): 23 s on 16 vCPUs (AMD EPYC)."]}}